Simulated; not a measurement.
{"formula": "LaIrPN", "space_group": "P4/nmm", "property": "plasma frequency and Fermi velocity", "method": {"name": "r²SCAN", "program": "The DFT code and BoltzTraP2 26.3.1", "known_error": "In our tests on 28 metals, its plasma frequencies missed the measured ones by 13% in the median and were mostly too high, most of all in the magnets Fe and FeSn, at 1.7 and 2.6 times the measured."}, "notes": ["BoltzTraP2 interpolated the bands from 164 irreducible k-points. The sums over the Fermi surface are at 300 K, without spin–orbit coupling. The plasma frequency is Drude's, unscreened. All electrons are taken to have one mean free path λ, which isn't calculated. Correlations that make electrons heavier are left out."], "values": {"plasma_frequency_eV": 2.08, "rms_fermi_velocity_1e5_m_per_s": 3.56, "resistivity_times_mean_free_path_1e-16_ohm_m2": 42.7, "lowest_plasma_frequency_eV": 1.68, "highest_plasma_frequency_eV": 2.71, "resistivity_times_mean_free_path_along_best_axis_1e-16_ohm_m2": 27.5, "resistivity_times_mean_free_path_along_worst_axis_1e-16_ohm_m2": 59.0}, "structure": {"origin_choice": 2, "cell": {"a": 3.931, "c": 8.224}, "sites": [["La", "2c", 0.25, 0.25, 0.3349], ["Ir", "2a", 0.75, 0.25, 0], ["P", "2c", 0.25, 0.25, 0.84], ["N", "2c", 0.25, 0.25, 0.6367]], "relaxed_in": "r²SCAN", "starting_structure": "a calculated one from the Alexandria database"}, "ground_state": {"method": "r²SCAN", "program": "dft", "energy_above_hull_meV_per_atom": 0, "magnetic_order": "none"}, "notes_on_the_results": {"notes": ["The plasma frequency is 1.68 eV in the ab plane and 2.71 along c, with a root mean square of 2.08. On their own k-mesh, these sums have 0.21 states per eV and atom at the Fermi level.", "The resistivity times λ is 59.0 × 10⁻¹⁶ Ω m² in the ab plane and 27.5 along c, with a harmonic mean of 42.7."]}, "run_times": {"this_property": ["r²SCAN single point with band energies, 2 runs (8 atoms, 384 k-points): 14 s (bands at 72 k-points) and 15 s (bands at 164 k-points) on 4 vCPUs (AMD EPYC).", "r²SCAN single point with band energies (8 atoms, 384 k-points, bands at 320 k-points): 12 s on 16 vCPUs (AMD EPYC).", "BoltzTraP2, band interpolation and Boltzmann transport, 2 runs (8 atoms, 4 bands): 2 s (72 irreducible k-points) and 3 s (164 irreducible k-points) on 4 vCPUs (Intel Xeon).", "Together these used 5.5 vCPU-minutes."]}}